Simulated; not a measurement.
{"material": "LaPd₅ on Si(111)", "family": "metallic compounds on silicon and germanium", "design": {"semiconductor": "Si", "face": "(111)", "contact": "LaPd5"}, "name": "LaPd₅ on Si(111)", "semiconductor": "Si", "semiconductor_face": "(111)", "contact": "LaPd5", "contact_structure": "relaxed from COD 1522597", "contact_space_group": "P6/mmm", "spin": "none, so any magnetic order is left out", "terminating_element": null, "segregated_element": null, "method": "Periodic cells of alternating semiconductor and contact, each with two interfaces and its own orientation of the contact, which takes the strain. The learned potential PET-MAD chose each cell's endings and arrangement. Our DFT code then relaxed all but the semiconductor's middle in r²SCAN (PAW, 480 eV). The potential searched cell 2 twice, on slabs with 6 and with 12 Å of the contact, and the first structure was kept unless the second was over 0.02 J/m² lower by that potential. A barrier joins r²SCAN's Fermi level to the bulk's HSE06 band edges through the electrostatic potential in that middle, with spin–orbit coupling in the valence edge. It and the interface energy are means of the cell's two interfaces. The interface energy is against the bulk semiconductor and the strained contact, whose strain energy is the learned potential's, at the chemical potentials given, which are in the middle of any range that is left free, and against the pure element for any added atoms. That with no reservoir has each cell at the potentials that favour it least, of those that the two crystals allow. A relaxation has settled once its forces are under 0.12 eV/Å and the next step promises under 0.03 eV, or once they are under 0.35 eV/Å and two steps have gained under 0.03 eV.", "check_against_measurements": {"summary": "This method failed its comparison with measurements on such contacts. Against published barriers of 12 compound contacts on Si and Ge, half of them sputtered nitrides and most with one reading, it was 0.30 eV off (root mean square). The difference between two contacts was 0.36 eV off, which is worse than the 0.26 eV of predicting none, and had the right sign in only 7 of 18 pairs that differ by 0.2 eV or more. Three of the nitrides, including the worst miss, had an amorphous layer at the interface, which the calculation lacks, but it fails without them too. SiGe and interface energies are unchecked. So these values are this method's, and aren't known to be a real contact's.", "properties": {}}, "notes": ["every interface is clean and at 0 K; the search lets the outer 3 to 4 Å of each crystal mix, which for a reactive metal can take up most or all of the contact, as that may be only 11 Å thick", "the search is short and can miss the lowest arrangement, and the barriers have no image lowering or band bending", "the k-mesh is shifted to leave out the zone's centre, so states at a band's very edge aren't sampled; a negative barrier means that the Fermi level lies in the band, and its size is rough", "VASP supplied the band edges' small steps from the k-mesh to the true extrema, and the spin–orbit shift"], "caution": "Some of these results are doubtful; see the notes after them.", "electron_barrier_eV": 0.61, "hole_barrier_eV": 0.51, "hse06_band_gap_eV": 1.12, "interface_energy_J_per_m2": -1.34, "interface_energy_with_no_reservoir_J_per_m2": -1.02, "values_are": "means over the cells", "cells_without_a_result": 0, "barrier_standard_error_eV": 0.07, "barrier_standard_error_is": "from the 0.14 eV by which such a contact's cells usually scatter", "chemical_potentials_against_the_elements_eV": {"Si": 0.0, "La": -1.82, "Pd": -0.36}, "cells": [{"contact_face": "(10-11)", "contact_strains_percent": [3.5, -4.0], "area_angstrom2": 102.5, "formula": "La16Pd68Si128", "electron_barrier_eV": 0.72, "hole_barrier_eV": 0.4, "interface_energy_J_per_m2": -1.25, "rough_electron_barriers_at_the_semiconductors_upper_and_lower_faces_from_the_field_in_its_middle_eV": [0.79, 0.65], "depth_of_the_deepest_atom_whose_bonding_differs_from_the_bulks_angstrom": 3.8, "k_mesh": [4, 4, 1], "largest_force_eV_per_angstrom": 0.053, "relaxation_settled": true, "thickest_mixed_layer_angstrom": 6.3, "contact_atoms": 84, "contact_atoms_over_3.6_angstrom_from_the_semiconductors": 18, "structure_from_the_learned_potential": {"lattice_angstrom": [[-1.923, 9.993, 0.0], [-9.616, -3.331, 0.0], [-0.506, 0.91, 39.164]], "species": ["La", "La", "Si", "La", "Pd", "Pd", "Pd", "Pd", "Pd", "Si", "Pd", "Pd", "Pd", "Pd", "Si", "Pd", "Pd", "La", "Si", "Si", "La", "Si", "La", "Pd", "Pd", "Si", "Pd", "Pd", "Si", "Pd", "Si", "Si", "Pd", "Si", "Si", "Pd", "Si", "Pd", "Si", "Pd", "Pd", "Pd", "Si", "Si", "Si", "Si", "Si", "Si", "Si", "Si", "Si", "Si", "Si", "Si", "Si", "Si", "Si", "Si", "Si", "Si", "Si", "Si", "Si", "Si", "Si", "Si", "Si", "Si", "Si", "Si", "Si", "Si", "Si", "Si", "Si", "Si", "Si", "Si", "Si", "Si", "Si", "Si", "Si", "Si", "Si", "Si", "Si", "Si", "Si", "Si", "Si", "Si", "Si", "Si", "Si", "Si", "Si", "Si", "Si", "Si", "Si", "Si", "Si", "Si", "Si", "Si", "Si", "Si", "Si", "Si", "Si", "Si", "Si", "Si", "Si", "Si", "Si", "Si", "Si", "Si", "Si", "Si", "Si", "Si", "Si", "Si", "Si", "Si", "Si", "Si", "Si", "Si", "Si", "Si", "Si", "Si", "Si", "Si", "Si", "Si", "Si", "Si", "Pd", "Si", "Pd", "Si", "Pd", "Pd", "Pd", "La", "Pd", "Si", "Si", "Pd", "Si", "Si", "Pd", "Pd", "Si", "Si", "Si", "Pd", "La", "Pd", "Pd", "Si", "Pd", "Si", "La", "Pd", "La", "Pd", "Pd", "Si", "Pd", "Si", "Pd", "Pd", "Pd", "Si", "Pd", "Pd", "La", "La", "La", "Pd", "Pd", "Pd", "Pd", "Pd", "Pd", "Pd", "Pd", "Pd", "Pd", "Pd", "Pd", "La", "La", "La", "Pd", "Pd", "Pd", "Pd", "Pd", "Pd", "Pd", "Pd", "Pd", "Pd", "Pd", "Pd"], "cartesian_positions_angstrom": [[-2.752, 1.466, -16.846], [-9.488, 3.12, -16.693], [-7.326, 0.109, -16.536], [-6.789, 7.096, -16.568], [-7.834, -2.11, -16.008], [-1.938, 9.106, -16.32], [-4.397, 4.016, -15.83], [-3.129, 6.485, -15.969], [-6.568, 2.181, -15.646], [-1.943, 4.209, -15.274], [-5.32, -0.248, -15.151], [-8.732, 0.659, -14.586], [-4.381, 8.914, -14.819], [-6.787, 4.615, -14.551], [-2.225, 7.982, -14.343], [-9.496, 5.577, -14.142], [-10.557, 2.728, -13.9], [-9.845, -2.258, -13.889], [-8.032, 2.804, -13.564], [-7.414, 6.573, -13.347], [-4.672, 1.938, -13.356], [-4.322, -1.389, -13.352], [-4.347, 5.849, -13.222], [-1.476, 3.574, -12.904], [-6.924, -1.383, -12.923], [-8.603, 0.299, -12.26], [-2.419, -0.604, -12.094], [-1.64, 8.021, -11.971], [-9.646, 6.5, -11.81], [-7.64, 4.779, -11.757], [-1.794, 5.664, -11.401], [-2.069, 1.728, -11.397], [-7.304, 2.098, -11.266], [-0.356, 0.028, -10.701], [-6.539, -0.192, -10.678], [-7.762, 7.402, -10.644], [-9.375, 3.415, -10.601], [-3.008, 3.735, -10.554], [-5.508, 3.653, -10.542], [-3.834, 7.182, -10.467], [-4.477, 1.274, -10.469], [-9.784, 0.846, -10.23], [-3.894, -1.12, -10.355], [-5.87, 6.013, -10.211], [-7.654, -0.058, -8.444], [-1.93, 3.345, -8.373], [-1.952, 9.984, -8.341], [-7.611, 6.675, -8.307], [-9.59, 3.387, -8.248], [-5.771, 3.332, -8.209], [-3.823, 0.002, -8.21], [-3.906, 6.628, -8.183], [-9.589, 1.12, -7.539], [-7.693, -2.244, -7.53], [-1.948, 7.774, -7.496], [-5.796, 1.084, -7.478], [-1.891, 1.142, -7.486], [-3.826, 4.41, -7.447], [-7.675, 4.471, -7.443], [-5.768, 7.788, -7.376], [-7.693, -2.221, -5.104], [-9.616, 1.11, -5.104], [-5.77, 7.773, -5.104], [-5.77, 1.11, -5.104], [-7.693, 4.442, -5.104], [-1.923, 7.773, -5.104], [-1.923, 1.11, -5.104], [-3.846, 4.442, -5.104], [-5.77, -1.11, -4.318], [-7.693, 2.221, -4.318], [-3.846, 8.883, -4.318], [-3.846, 2.221, -4.318], [-5.77, 5.552, -4.318], [-9.616, 5.552, -4.318], [-9.616, -1.11, -4.318], [-1.923, 5.552, -4.318], [-5.77, -1.11, -1.963], [-7.693, 2.221, -1.963], [-3.846, 8.883, -1.963], [-3.846, 2.221, -1.963], [-5.77, 5.552, -1.963], [-9.616, 5.552, -1.963], [-9.616, -1.11, -1.963], [-1.923, 5.552, -1.963], [-3.846, 0.0, -1.178], [-5.77, 3.331, -1.178], [-1.923, 9.993, -1.178], [-1.923, 3.331, -1.178], [-3.846, 6.662, -1.178], [-7.693, 6.662, -1.178], [-7.693, 0.0, -1.178], [-9.616, 3.331, -1.178], [-3.846, 0.0, 1.178], [-5.77, 3.331, 1.178], [-1.923, 9.993, 1.178], [-1.923, 3.331, 1.178], [-3.846, 6.662, 1.178], [-7.693, 6.662, 1.178], [-7.693, 0.0, 1.178], [-9.616, 3.331, 1.178], [-1.923, 1.11, 1.963], [-3.846, 4.442, 1.963], [-7.693, -2.221, 1.963], [-9.616, 1.11, 1.963], [-1.923, 7.773, 1.963], [-5.77, 7.773, 1.963], [-5.77, 1.11, 1.963], [-7.693, 4.442, 1.963], [-1.923, 1.11, 4.318], [-3.846, 4.442, 4.318], [-7.693, -2.221, 4.318], [-9.616, 1.11, 4.318], [-1.923, 7.773, 4.318], [-5.77, 7.773, 4.318], [-5.77, 1.11, 4.318], [-7.693, 4.442, 4.318], [-9.616, -1.11, 5.104], [-1.923, 5.552, 5.104], [-5.77, -1.11, 5.104], [-7.693, 2.221, 5.104], [-9.616, 5.552, 5.104], [-3.846, 8.883, 5.104], [-3.846, 2.221, 5.104], [-5.77, 5.552, 5.104], [-9.636, -1.131, 7.388], [-7.716, 2.24, 7.413], [-1.95, 5.584, 7.453], [-5.712, -1.088, 7.483], [-9.678, 5.527, 7.52], [-3.837, 2.192, 7.522], [-3.816, 8.87, 7.506], [-5.735, 5.556, 7.501], [-7.706, -0.003, 8.072], [-7.708, 6.664, 8.191], [-1.897, 3.371, 8.205], [-5.796, 3.313, 8.266], [-9.629, 3.231, 8.367], [-0.041, 0.08, 8.382], [-3.781, -0.009, 8.396], [-3.83, 6.66, 8.432], [-8.399, -0.244, 10.263], [-1.288, 3.753, 10.453], [-5.047, 6.865, 10.541], [-7.478, 6.876, 10.505], [-9.18, 2.19, 10.562], [-6.577, 3.135, 10.527], [-0.194, 1.168, 10.596], [-2.375, 6.078, 10.824], [-2.984, -0.141, 10.687], [-9.998, 5.338, 10.798], [-4.343, 3.94, 11.048], [-4.487, 1.569, 11.446], [-6.965, 1.109, 11.735], [-6.988, -1.513, 11.714], [-3.369, 8.078, 11.727], [-4.556, -1.419, 11.813], [-6.951, 5.012, 11.898], [-2.204, 2.265, 12.144], [-2.672, 4.608, 12.714], [-0.691, 0.172, 12.719], [-8.477, 3.081, 12.675], [-4.502, 6.093, 13.165], [-9.228, 0.104, 13.474], [-5.564, 0.191, 13.512], [-4.805, 8.838, 13.61], [-8.562, 5.2, 13.743], [-7.233, 7.24, 13.859], [-3.415, 1.202, 13.908], [-5.658, 3.342, 14.071], [-10.134, 6.955, 14.042], [-1.793, 7.266, 14.288], [-2.623, 3.362, 14.735], [-1.252, 0.859, 14.941], [-6.732, -1.241, 15.113], [-8.561, 3.087, 15.136], [-5.323, 7.055, 15.26], [-4.083, 5.288, 16.018], [-7.134, 0.924, 16.059], [-8.736, -1.351, 16.346], [-1.822, 9.743, 16.601], [-3.545, 8.113, 16.516], [-6.088, 3.42, 16.779], [-3.948, 0.197, 16.725], [-8.12, 5.675, 16.794], [-0.966, 4.441, 17.041], [-3.496, 2.978, 17.403], [-10.65, 4.212, 17.43], [-6.244, -1.41, 17.48], [-1.278, 1.346, 17.932], [-8.359, 2.612, 17.974], [-5.7, 7.019, 17.721], [-3.272, 5.901, 18.58], [-10.298, 6.914, 18.645], [-5.956, 1.376, 18.617], [-10.44, 2.58, 19.808], [-7.672, 6.889, 19.633], [-3.395, 1.431, 19.676], [-8.111, -0.304, 19.64], [-5.494, 4.188, 19.619], [-2.99, 8.623, 19.678], [-1.991, 3.608, 19.645], [-8.987, 4.7, 19.659], [-4.462, -0.906, 19.481], [-0.641, 1.517, 20.669], [-7.842, 2.481, 20.76], [-5.124, 6.867, 20.734], [-9.812, 6.759, 21.359], [-5.674, 0.868, 21.303], [-2.926, 5.419, 21.461], [-10.253, 0.76, 22.146], [-7.286, 5.227, 21.813], [-3.008, -0.451, 21.69]]}, "structure_relaxed_in_r2scan": {"lattice_angstrom": [[-1.923, 9.993, 0.0], [-9.616, -3.331, 0.0], [-0.564, 0.902, 39.167]], "species": ["La", "La", "Si", "La", "Pd", "Pd", "Pd", "Pd", "Pd", "Si", "Pd", "Pd", "Pd", "Pd", "Si", "Pd", "Pd", "La", "Si", "Si", "La", "Si", "La", "Pd", "Pd", "Si", "Pd", "Pd", "Si", "Pd", "Si", "Si", "Pd", "Si", "Si", "Pd", "Si", "Pd", "Si", "Pd", "Pd", "Pd", "Si", "Si", "Si", "Si", "Si", "Si", "Si", "Si", "Si", "Si", "Si", "Si", "Si", "Si", "Si", "Si", "Si", "Si", "Si", "Si", "Si", "Si", "Si", "Si", "Si", "Si", "Si", "Si", "Si", "Si", "Si", "Si", "Si", "Si", "Si", "Si", "Si", "Si", "Si", "Si", "Si", "Si", "Si", "Si", "Si", "Si", "Si", "Si", "Si", "Si", "Si", "Si", "Si", "Si", "Si", "Si", "Si", "Si", "Si", "Si", "Si", "Si", "Si", "Si", "Si", "Si", "Si", "Si", "Si", "Si", "Si", "Si", "Si", "Si", "Si", "Si", "Si", "Si", "Si", "Si", "Si", "Si", "Si", "Si", "Si", "Si", "Si", "Si", "Si", "Si", "Si", "Si", "Si", "Si", "Si", "Si", "Si", "Si", "Si", "Si", "Pd", "Si", "Pd", "Si", "Pd", "Pd", "Pd", "La", "Pd", "Si", "Si", "Pd", "Si", "Si", "Pd", "Pd", "Si", "Si", "Si", "Pd", "La", "Pd", "Pd", "Si", "Pd", "Si", "La", "Pd", "La", "Pd", "Pd", "Si", "Pd", "Si", "Pd", "Pd", "Pd", "Si", "Pd", "Pd", "La", "La", "La", "Pd", "Pd", "Pd", "Pd", "Pd", "Pd", "Pd", "Pd", "Pd", "Pd", "Pd", "Pd", "La", "La", "La", "Pd", "Pd", "Pd", "Pd", "Pd", "Pd", "Pd", "Pd", "Pd", "Pd", "Pd", "Pd"], "cartesian_positions_angstrom": [[-2.685, 1.489, -16.76], [-9.416, 3.159, -16.682], [-7.259, 0.127, -16.528], [-6.781, 7.141, -16.526], [-7.861, -2.078, -16.131], [-1.946, 9.161, -16.269], [-4.409, 4.048, -15.824], [-3.076, 6.52, -15.961], [-6.543, 2.206, -15.609], [-1.946, 4.284, -15.321], [-5.31, -0.239, -15.079], [-8.718, 0.704, -14.593], [-4.373, 8.902, -14.766], [-6.835, 4.624, -14.536], [-2.209, 7.998, -14.313], [-9.518, 5.641, -14.058], [-10.522, 2.751, -13.901], [-9.784, -2.239, -13.9], [-8.011, 2.791, -13.513], [-7.414, 6.582, -13.274], [-4.69, 1.954, -13.308], [-4.288, -1.375, -13.295], [-4.355, 5.806, -13.228], [-1.451, 3.572, -12.954], [-6.895, -1.376, -12.876], [-8.59, 0.313, -12.27], [-2.372, -0.599, -12.04], [-1.615, 8.014, -11.935], [-9.655, 6.557, -11.744], [-7.644, 4.733, -11.741], [-1.77, 5.621, -11.451], [-2.008, 1.738, -11.391], [-7.28, 2.06, -11.184], [-0.317, 0.042, -10.681], [-6.539, -0.217, -10.66], [-7.699, 7.361, -10.611], [-9.396, 3.382, -10.598], [-3.006, 3.704, -10.601], [-5.496, 3.628, -10.553], [-3.778, 7.132, -10.459], [-4.479, 1.219, -10.512], [-9.764, 0.85, -10.218], [-3.846, -1.183, -10.342], [-5.822, 5.973, -10.078], [-7.666, -0.06, -8.44], [-1.957, 3.35, -8.386], [-1.965, 9.988, -8.325], [-7.638, 6.684, -8.26], [-9.598, 3.397, -8.249], [-5.801, 3.327, -8.212], [-3.826, -0.002, -8.213], [-3.948, 6.621, -8.159], [-9.605, 1.118, -7.554], [-7.712, -2.237, -7.521], [-1.968, 7.771, -7.503], [-5.809, 1.077, -7.482], [-1.908, 1.153, -7.483], [-3.85, 4.401, -7.438], [-7.69, 4.477, -7.439], [-5.791, 7.797, -7.362], [-7.693, -2.221, -5.104], [-9.616, 1.11, -5.104], [-5.77, 7.773, -5.104], [-5.77, 1.11, -5.104], [-7.693, 4.442, -5.104], [-1.923, 7.773, -5.104], [-1.923, 1.11, -5.104], [-3.846, 4.442, -5.104], [-5.77, -1.11, -4.318], [-7.693, 2.221, -4.318], [-3.846, 8.883, -4.318], [-3.846, 2.221, -4.318], [-5.77, 5.552, -4.318], [-9.616, 5.552, -4.318], [-9.616, -1.11, -4.318], [-1.923, 5.552, -4.318], [-5.77, -1.11, -1.963], [-7.693, 2.221, -1.963], [-3.846, 8.883, -1.963], [-3.846, 2.221, -1.963], [-5.77, 5.552, -1.963], [-9.616, 5.552, -1.963], [-9.616, -1.11, -1.963], [-1.923, 5.552, -1.963], [-3.846, 0.0, -1.178], [-5.77, 3.331, -1.178], [-1.923, 9.993, -1.178], [-1.923, 3.331, -1.178], [-3.846, 6.662, -1.178], [-7.693, 6.662, -1.178], [-7.693, 0.0, -1.178], [-9.616, 3.331, -1.178], [-3.846, 0.0, 1.178], [-5.77, 3.331, 1.178], [-1.923, 9.993, 1.178], [-1.923, 3.331, 1.178], [-3.846, 6.662, 1.178], [-7.693, 6.662, 1.178], [-7.693, 0.0, 1.178], [-9.616, 3.331, 1.178], [-1.923, 1.11, 1.963], [-3.846, 4.442, 1.963], [-7.693, -2.221, 1.963], [-9.616, 1.11, 1.963], [-1.923, 7.773, 1.963], [-5.77, 7.773, 1.963], [-5.77, 1.11, 1.963], [-7.693, 4.442, 1.963], [-1.923, 1.11, 4.318], [-3.846, 4.442, 4.318], [-7.693, -2.221, 4.318], [-9.616, 1.11, 4.318], [-1.923, 7.773, 4.318], [-5.77, 7.773, 4.318], [-5.77, 1.11, 4.318], [-7.693, 4.442, 4.318], [-9.616, -1.11, 5.104], [-1.923, 5.552, 5.104], [-5.77, -1.11, 5.104], [-7.693, 2.221, 5.104], [-9.616, 5.552, 5.104], [-3.846, 8.883, 5.104], [-3.846, 2.221, 5.104], [-5.77, 5.552, 5.104], [-9.661, -1.128, 7.384], [-7.755, 2.223, 7.414], [-1.994, 5.586, 7.456], [-5.741, -1.09, 7.489], [-9.699, 5.516, 7.522], [-3.847, 2.202, 7.508], [-3.842, 8.854, 7.491], [-5.756, 5.538, 7.468], [-7.734, -0.016, 8.098], [-7.714, 6.645, 8.158], [-1.915, 3.375, 8.215], [-5.826, 3.29, 8.2], [-9.664, 3.213, 8.367], [-0.073, 0.072, 8.35], [-3.802, 0.003, 8.348], [-3.89, 6.659, 8.398], [-8.451, -0.32, 10.28], [-1.358, 3.801, 10.484], [-4.87, 6.869, 10.628], [-7.291, 6.878, 10.454], [-9.113, 2.14, 10.552], [-6.336, 3.115, 10.507], [-0.257, 1.088, 10.572], [-2.23, 6.118, 11.075], [-2.948, -0.084, 10.61], [-9.879, 5.396, 10.736], [-4.148, 3.969, 11.155], [-4.417, 1.595, 11.446], [-6.96, 1.129, 11.647], [-6.916, -1.543, 11.654], [-3.264, 8.235, 11.682], [-4.483, -1.391, 11.784], [-6.848, 4.988, 11.864], [-2.126, 2.265, 12.232], [-2.565, 4.626, 12.928], [-0.621, 0.219, 12.773], [-8.424, 3.115, 12.652], [-4.447, 6.067, 13.254], [-9.156, 0.09, 13.444], [-5.544, 0.22, 13.425], [-4.785, 8.799, 13.608], [-8.494, 5.219, 13.698], [-7.2, 7.266, 13.851], [-3.376, 1.14, 13.923], [-5.623, 3.332, 14.14], [-10.018, 7.019, 13.934], [-1.72, 7.374, 14.285], [-2.657, 3.271, 14.839], [-1.193, 0.82, 14.967], [-6.669, -1.196, 15.115], [-8.489, 3.105, 15.148], [-5.34, 7.071, 15.324], [-4.126, 5.263, 16.062], [-7.134, 0.922, 16.102], [-8.667, -1.437, 16.336], [-1.92, 9.74, 16.744], [-3.518, 8.018, 16.559], [-6.084, 3.434, 16.841], [-3.9, 0.229, 16.773], [-8.14, 5.692, 16.821], [-0.947, 4.451, 17.023], [-3.504, 3.013, 17.496], [-10.637, 4.22, 17.486], [-6.169, -1.434, 17.471], [-1.247, 1.449, 17.994], [-8.35, 2.614, 17.998], [-5.705, 7.028, 17.797], [-3.257, 5.894, 18.594], [-10.285, 6.925, 18.693], [-5.953, 1.37, 18.649], [-10.458, 2.619, 19.821], [-7.707, 6.942, 19.699], [-3.413, 1.483, 19.763], [-8.118, -0.3, 19.661], [-5.489, 4.201, 19.701], [-3.032, 8.629, 19.745], [-1.976, 3.639, 19.658], [-8.964, 4.713, 19.658], [-4.488, -0.864, 19.536], [-0.672, 1.55, 20.711], [-7.894, 2.489, 20.769], [-5.174, 6.904, 20.762], [-9.874, 6.733, 21.368], [-5.664, 0.96, 21.358], [-2.98, 5.447, 21.438], [-10.278, 0.853, 22.118], [-7.343, 5.272, 21.868], [-3.048, -0.424, 21.74]]}}, {"contact_face": "(10-10)", "contact_strains_percent": [-1.4, -4.8], "area_angstrom2": 89.7, "formula": "La8Pd60Si112", "electron_barrier_eV": 0.49, "hole_barrier_eV": 0.63, "interface_energy_J_per_m2": -1.16, "rough_electron_barriers_at_the_semiconductors_upper_and_lower_faces_from_the_field_in_its_middle_eV": [0.36, 0.63], "depth_of_the_deepest_atom_whose_bonding_differs_from_the_bulks_angstrom": 4.0, "k_mesh": [4, 4, 1], "largest_force_eV_per_angstrom": 0.1, "relaxation_settled": true, "thickest_mixed_layer_angstrom": 3.4, "contact_atoms": 68, "contact_atoms_over_3.6_angstrom_from_the_semiconductors": 17, "structure_from_the_learned_potential": {"lattice_angstrom": [[-1.923, 9.993, 0.0], [-7.693, -6.662, 0.0], [3.975, -1.283, 37.018]], "species": ["La", "La", "La", "La", "Pd", "Pd", "Pd", "Pd", "Pd", "Pd", "Pd", "Pd", "Pd", "Pd", "Pd", "Si", "Si", "Pd", "Si", "Si", "Si", "Pd", "Pd", "Si", "Si", "Pd", "Pd", "Pd", "Pd", "Pd", "Pd", "Pd", "Pd", "Si", "Si", "Si", "Si", "Si", "Si", "Si", "Si", "Si", "Si", "Si", "Si", "Si", "Si", "Si", "Si", "Si", "Si", "Si", "Si", "Si", "Si", "Si", "Si", "Si", "Si", "Si", "Si", "Si", "Si", "Si", "Si", "Si", "Si", "Si", "Si", "Si", "Si", "Si", "Si", "Si", "Si", "Si", "Si", "Si", "Si", "Si", "Si", "Si", "Si", "Si", "Si", "Si", "Si", "Si", "Si", "Si", "Si", "Si", "Si", "Si", "Si", "Si", "Si", "Si", "Si", "Si", "Si", "Si", "Si", "Si", "Si", "Si", "Si", "Si", "Si", "Si", "Si", "Si", "Si", "Si", "Si", "Si", "Si", "Si", "Si", "Si", "Si", "Si", "Si", "Si", "Si", "Si", "Si", "Si", "Si", "Si", "Pd", "Si", "Pd", "Pd", "Pd", "Pd", "Pd", "Pd", "Pd", "Si", "Pd", "Pd", "Si", "Si", "Pd", "Si", "Si", "Si", "Si", "Pd", "Pd", "Pd", "Pd", "Pd", "Pd", "Pd", "Pd", "Pd", "Pd", "Pd", "La", "La", "La", "La", "Pd", "Pd", "Pd", "Pd", "Pd", "Pd", "Pd", "Pd", "Pd", "Pd", "Pd", "Pd", "Pd", "Pd", "Pd", "Pd"], "cartesian_positions_angstrom": [[-7.229, -4.987, -14.965], [-3.951, 0.703, -14.734], [-4.907, 5.777, -14.808], [-8.373, 0.134, -14.54], [-5.656, -1.825, -14.618], [-6.67, 3.045, -14.582], [-2.106, 3.648, -14.572], [-1.409, -1.263, -14.338], [-4.262, 3.264, -12.976], [-7.584, -2.648, -12.848], [-3.771, -2.129, -12.678], [-1.787, 1.587, -12.652], [-6.235, 1.306, -12.572], [-6.941, 4.748, -12.516], [-9.125, 2.868, -12.378], [-2.183, 4.638, -12.397], [-5.873, -1.026, -12.309], [-3.091, 6.826, -12.229], [-1.912, -0.785, -11.994], [-7.253, -4.736, -11.641], [-5.342, 5.858, -11.227], [-4.042, 0.332, -10.979], [-7.783, -0.485, -10.871], [-3.25, 2.576, -10.873], [-7.581, 1.904, -10.787], [-5.655, -3.079, -10.752], [-5.542, 3.238, -10.56], [-1.075, 3.472, -10.438], [-3.409, 5.026, -10.116], [-1.379, 0.654, -10.072], [-2.924, -2.073, -10.017], [-8.073, 4.122, -9.877], [-2.004, 8.054, -9.853], [-3.845, -0.002, -8.491], [-7.709, -0.022, -8.44], [-5.791, -3.318, -8.37], [-5.807, 3.302, -8.243], [-1.924, 3.35, -8.222], [-3.807, 6.7, -8.192], [-1.941, 9.978, -8.118], [-5.787, 1.058, -7.532], [-3.884, -2.191, -7.515], [-3.88, 4.444, -7.496], [-7.685, -2.204, -7.493], [-2.009, 1.105, -7.474], [-7.672, 4.501, -7.423], [-1.851, 7.726, -7.401], [-7.693, -2.221, -5.104], [-1.923, 7.773, -5.104], [-5.77, 1.11, -5.104], [-7.693, 4.442, -5.104], [-1.923, 1.11, -5.104], [-3.846, 4.442, -5.104], [-3.846, -2.221, -5.104], [-5.77, -1.11, -4.318], [-7.693, 2.221, -4.318], [-3.846, 2.221, -4.318], [-5.77, 5.552, -4.318], [-7.693, -4.442, -4.318], [-1.923, 5.552, -4.318], [-1.923, -1.11, -4.318], [-5.77, -1.11, -1.963], [-7.693, 2.221, -1.963], [-3.846, 2.221, -1.963], [-5.77, 5.552, -1.963], [-7.693, -4.442, -1.963], [-1.923, 5.552, -1.963], [-1.923, -1.11, -1.963], [-3.846, 0.0, -1.178], [-5.77, 3.331, -1.178], [-1.923, 3.331, -1.178], [-3.846, 6.662, -1.178], [-5.77, -3.331, -1.178], [-7.693, 0.0, -1.178], [-1.923, 9.993, -1.178], [-3.846, 0.0, 1.178], [-5.77, 3.331, 1.178], [-1.923, 3.331, 1.178], [-3.846, 6.662, 1.178], [-5.77, -3.331, 1.178], [-7.693, 0.0, 1.178], [-1.923, 9.993, 1.178], [-1.923, 1.11, 1.963], [-3.846, 4.442, 1.963], [-7.693, -2.221, 1.963], [-1.923, 7.773, 1.963], [-3.846, -2.221, 1.963], [-5.77, 1.11, 1.963], [-7.693, 4.442, 1.963], [-1.923, 1.11, 4.318], [-3.846, 4.442, 4.318], [-7.693, -2.221, 4.318], [-1.923, 7.773, 4.318], [-3.846, -2.221, 4.318], [-5.77, 1.11, 4.318], [-7.693, 4.442, 4.318], [-7.693, -4.442, 5.104], [-1.923, 5.552, 5.104], [-5.77, -1.11, 5.104], [-7.693, 2.221, 5.104], [-1.923, -1.11, 5.104], [-3.846, 2.221, 5.104], [-5.77, 5.552, 5.104], [-1.929, -1.14, 7.445], [-3.853, 2.249, 7.448], [-5.806, -1.122, 7.458], [-7.685, -4.446, 7.457], [-7.665, 2.217, 7.48], [-1.907, 5.576, 7.471], [-5.769, 5.523, 7.491], [-3.866, 0.009, 8.108], [-1.931, 9.973, 8.182], [-5.762, -3.34, 8.261], [-1.913, 3.345, 8.204], [-3.848, 6.641, 8.265], [-7.69, 0.015, 8.324], [-5.752, 3.313, 8.352], [-4.024, 0.103, 10.406], [-0.16, -0.045, 10.515], [-5.806, -3.412, 10.628], [-1.901, 3.354, 10.553], [-3.824, 6.716, 10.63], [-7.75, 0.048, 10.727], [-5.95, 3.215, 10.746], [-2.07, 1.11, 11.276], [-3.864, -2.045, 11.305], [-7.911, 4.326, 11.42], [-7.685, -2.284, 11.474], [-1.985, 7.854, 11.601], [-5.781, 1.006, 11.716], [-5.679, 5.446, 11.843], [-3.427, 4.607, 11.806], [-3.702, 0.041, 12.837], [-4.797, 2.958, 12.976], [-0.708, 0.125, 13.059], [-7.386, -0.662, 13.185], [-5.381, -2.575, 13.149], [-4.262, 7.525, 13.191], [-1.905, 2.822, 13.137], [-2.095, 5.482, 13.587], [-7.61, 4.31, 13.771], [-1.557, 7.778, 14.066], [-5.834, 5.94, 14.433], [-7.865, -4.66, 14.509], [-5.526, 0.891, 14.688], [-6.323, -1.294, 15.219], [-7.336, 2.256, 15.214], [-3.327, 3.3, 15.146], [-3.551, 8.662, 15.182], [-2.456, 1.057, 15.282], [-0.913, 4.346, 15.346], [-3.576, 6.053, 15.424], [-3.976, -1.762, 15.554], [-5.545, 3.88, 15.648], [-6.057, -3.715, 15.664], [-9.41, 3.357, 15.813], [-3.121, 4.106, 17.372], [-2.107, -0.755, 17.44], [-7.36, 2.981, 17.544], [-6.473, -1.748, 17.496], [-1.366, 7.063, 17.575], [-4.73, 1.09, 17.614], [-0.521, 2.111, 17.902], [-5.715, 6.14, 17.905], [-1.013, 4.666, 19.054], [-1.858, 9.56, 19.112], [-5.213, 3.533, 19.023], [-4.288, -1.286, 19.148], [-7.229, 2.226, 20.326], [-6.336, -2.759, 20.209], [-3.71, 7.661, 19.602], [-2.755, 2.646, 19.747], [-6.745, -0.24, 19.711], [-7.606, 4.738, 19.744], [-3.383, 5.156, 20.212], [-2.314, 0.12, 20.304], [-1.406, 6.974, 20.816], [-0.387, 1.931, 20.982], [-5.744, 6.432, 20.887], [-4.792, 1.135, 20.837]]}, "structure_relaxed_in_r2scan": {"lattice_angstrom": [[-1.923, 9.993, 0.0], [-7.693, -6.662, 0.0], [3.958, -1.305, 37.004]], "species": ["La", "La", "La", "La", "Pd", "Pd", "Pd", "Pd", "Pd", "Pd", "Pd", "Pd", "Pd", "Pd", "Pd", "Si", "Si", "Pd", "Si", "Si", "Si", "Pd", "Pd", "Si", "Si", "Pd", "Pd", "Pd", "Pd", "Pd", "Pd", "Pd", "Pd", "Si", "Si", "Si", "Si", "Si", "Si", "Si", "Si", "Si", "Si", "Si", "Si", "Si", "Si", "Si", "Si", "Si", "Si", "Si", "Si", "Si", "Si", "Si", "Si", "Si", "Si", "Si", "Si", "Si", "Si", "Si", "Si", "Si", "Si", "Si", "Si", "Si", "Si", "Si", "Si", "Si", "Si", "Si", "Si", "Si", "Si", "Si", "Si", "Si", "Si", "Si", "Si", "Si", "Si", "Si", "Si", "Si", "Si", "Si", "Si", "Si", "Si", "Si", "Si", "Si", "Si", "Si", "Si", "Si", "Si", "Si", "Si", "Si", "Si", "Si", "Si", "Si", "Si", "Si", "Si", "Si", "Si", "Si", "Si", "Si", "Si", "Si", "Si", "Si", "Si", "Si", "Si", "Si", "Si", "Si", "Si", "Si", "Pd", "Si", "Pd", "Pd", "Pd", "Pd", "Pd", "Pd", "Pd", "Si", "Pd", "Pd", "Si", "Si", "Pd", "Si", "Si", "Si", "Si", "Pd", "Pd", "Pd", "Pd", "Pd", "Pd", "Pd", "Pd", "Pd", "Pd", "Pd", "La", "La", "La", "La", "Pd", "Pd", "Pd", "Pd", "Pd", "Pd", "Pd", "Pd", "Pd", "Pd", "Pd", "Pd", "Pd", "Pd", "Pd", "Pd"], "cartesian_positions_angstrom": [[-7.214, -4.987, -14.916], [-3.927, 0.715, -14.724], [-4.893, 5.8, -14.779], [-8.38, 0.159, -14.537], [-5.672, -1.833, -14.576], [-6.66, 3.013, -14.57], [-2.117, 3.685, -14.554], [-1.394, -1.228, -14.321], [-4.277, 3.298, -12.982], [-7.612, -2.638, -12.816], [-3.763, -2.095, -12.644], [-1.781, 1.616, -12.602], [-6.199, 1.316, -12.511], [-6.958, 4.722, -12.51], [-9.116, 2.896, -12.34], [-2.2, 4.643, -12.372], [-5.88, -1.025, -12.252], [-3.096, 6.836, -12.215], [-1.879, -0.782, -11.946], [-7.267, -4.734, -11.586], [-5.366, 5.867, -11.241], [-3.985, 0.284, -10.965], [-7.834, -0.474, -10.865], [-3.303, 2.556, -10.895], [-7.586, 1.891, -10.754], [-5.672, -3.1, -10.762], [-5.566, 3.246, -10.551], [-1.118, 3.495, -10.414], [-3.446, 5.054, -10.09], [-1.37, 0.679, -10.018], [-2.942, -2.13, -9.979], [-8.083, 4.106, -9.857], [-2.037, 8.09, -9.887], [-3.886, 0.012, -8.464], [-7.729, -0.055, -8.438], [-5.786, -3.316, -8.351], [-5.825, 3.293, -8.214], [-1.923, 3.328, -8.169], [-3.809, 6.681, -8.171], [-1.946, 9.97, -8.084], [-5.827, 1.053, -7.53], [-3.893, -2.189, -7.52], [-3.893, 4.424, -7.492], [-7.681, -2.221, -7.485], [-2.028, 1.085, -7.474], [-7.693, 4.501, -7.422], [-1.854, 7.712, -7.418], [-7.693, -2.221, -5.104], [-1.923, 7.773, -5.104], [-5.77, 1.11, -5.104], [-7.693, 4.442, -5.104], [-1.923, 1.11, -5.104], [-3.846, 4.442, -5.104], [-3.846, -2.221, -5.104], [-5.77, -1.11, -4.318], [-7.693, 2.221, -4.318], [-3.846, 2.221, -4.318], [-5.77, 5.552, -4.318], [-7.693, -4.442, -4.318], [-1.923, 5.552, -4.318], [-1.923, -1.11, -4.318], [-5.77, -1.11, -1.963], [-7.693, 2.221, -1.963], [-3.846, 2.221, -1.963], [-5.77, 5.552, -1.963], [-7.693, -4.442, -1.963], [-1.923, 5.552, -1.963], [-1.923, -1.11, -1.963], [-3.846, 0.0, -1.178], [-5.77, 3.331, -1.178], [-1.923, 3.331, -1.178], [-3.846, 6.662, -1.178], [-5.77, -3.331, -1.178], [-7.693, 0.0, -1.178], [-1.923, 9.993, -1.178], [-3.846, 0.0, 1.178], [-5.77, 3.331, 1.178], [-1.923, 3.331, 1.178], [-3.846, 6.662, 1.178], [-5.77, -3.331, 1.178], [-7.693, 0.0, 1.178], [-1.923, 9.993, 1.178], [-1.923, 1.11, 1.963], [-3.846, 4.442, 1.963], [-7.693, -2.221, 1.963], [-1.923, 7.773, 1.963], [-3.846, -2.221, 1.963], [-5.77, 1.11, 1.963], [-7.693, 4.442, 1.963], [-1.923, 1.11, 4.318], [-3.846, 4.442, 4.318], [-7.693, -2.221, 4.318], [-1.923, 7.773, 4.318], [-3.846, -2.221, 4.318], [-5.77, 1.11, 4.318], [-7.693, 4.442, 4.318], [-7.693, -4.442, 5.104], [-1.923, 5.552, 5.104], [-5.77, -1.11, 5.104], [-7.693, 2.221, 5.104], [-1.923, -1.11, 5.104], [-3.846, 2.221, 5.104], [-5.77, 5.552, 5.104], [-1.919, -1.138, 7.453], [-3.84, 2.255, 7.451], [-5.79, -1.115, 7.457], [-7.673, -4.441, 7.46], [-7.652, 2.228, 7.479], [-1.897, 5.572, 7.474], [-5.754, 5.524, 7.494], [-3.851, 0.016, 8.112], [-1.918, 9.981, 8.184], [-5.744, -3.333, 8.251], [-1.899, 3.342, 8.212], [-3.834, 6.641, 8.274], [-7.675, 0.025, 8.3], [-5.734, 3.315, 8.366], [-4.02, 0.11, 10.411], [-0.153, -0.04, 10.515], [-5.783, -3.38, 10.615], [-1.878, 3.348, 10.572], [-3.788, 6.707, 10.644], [-7.72, 0.108, 10.694], [-5.971, 3.206, 10.754], [-2.052, 1.101, 11.263], [-3.833, -2.046, 11.25], [-7.909, 4.353, 11.39], [-7.645, -2.214, 11.344], [-1.953, 7.866, 11.58], [-5.759, 0.992, 11.741], [-5.69, 5.452, 11.864], [-3.434, 4.578, 11.78], [-3.672, 0.056, 12.841], [-4.842, 2.952, 12.93], [-0.728, 0.09, 13.061], [-7.408, -0.694, 13.154], [-5.362, -2.528, 13.074], [-4.274, 7.522, 13.159], [-1.972, 2.784, 13.182], [-2.07, 5.424, 13.564], [-7.649, 4.288, 13.768], [-1.58, 7.735, 14.088], [-5.868, 5.956, 14.419], [-7.918, -4.711, 14.526], [-5.588, 0.892, 14.62], [-6.332, -1.272, 15.225], [-7.345, 2.278, 15.23], [-3.312, 3.285, 15.203], [-3.579, 8.644, 15.158], [-2.487, 1.01, 15.293], [-0.91, 4.327, 15.347], [-3.589, 5.992, 15.36], [-3.987, -1.759, 15.489], [-5.531, 3.878, 15.592], [-6.09, -3.672, 15.582], [-9.436, 3.311, 15.809], [-3.136, 4.119, 17.416], [-2.113, -0.81, 17.434], [-7.357, 3.067, 17.526], [-6.504, -1.774, 17.503], [-1.372, 7.047, 17.595], [-4.73, 1.09, 17.608], [-0.55, 2.123, 17.892], [-5.736, 6.142, 17.862], [-1.028, 4.652, 19.12], [-1.857, 9.558, 19.096], [-5.229, 3.528, 19.065], [-4.306, -1.302, 19.138], [-7.247, 2.199, 20.298], [-6.333, -2.782, 20.197], [-3.725, 7.685, 19.65], [-2.781, 2.684, 19.809], [-6.759, -0.268, 19.72], [-7.606, 4.715, 19.777], [-3.407, 5.19, 20.196], [-2.333, 0.155, 20.228], [-1.424, 6.975, 20.842], [-0.396, 1.921, 20.953], [-5.762, 6.42, 20.88], [-4.806, 1.133, 20.82]]}}, {"contact_face": "(10-10)", "contact_strains_percent": [0.8, -6.8], "area_angstrom2": 89.7, "formula": "La11Pd55Si105", "electron_barrier_eV": 0.59, "hole_barrier_eV": 0.53, "interface_energy_J_per_m2": -1.44, "depth_of_the_deepest_atom_whose_bonding_differs_from_the_bulks_angstrom": 3.9, "k_mesh": [4, 2, 1], "largest_force_eV_per_angstrom": 0.086, "relaxation_settled": true, "thickest_mixed_layer_angstrom": 4.5, "contact_atoms": 66, "contact_atoms_over_3.6_angstrom_from_the_semiconductors": 15, "structure_from_the_learned_potential": {"lattice_angstrom": [[0.0, 6.662, 0.0], [-13.463, -3.331, 0.0], [6.38, 0.089, 35.523]], "species": ["La", "La", "La", "La", "Pd", "Pd", "Pd", "Pd", "Si", "Si", "Si", "Pd", "Si", "Pd", "Si", "Pd", "Si", "Pd", "Pd", "Pd", "Si", "Pd", "Pd", "Pd", "Si", "Si", "Pd", "La", "Si", "Si", "Si", "Pd", "Si", "Pd", "Si", "Pd", "Pd", "La", "Pd", "Si", "Si", "Si", "Si", "Si", "Si", "Si", "Si", "Si", "Si", "Si", "Si", "Si", "Si", "Si", "Si", "Si", "Si", "Si", "Si", "Si", "Si", "Si", "Si", "Si", "Si", "Si", "Si", "Si", "Si", "Si", "Si", "Si", "Si", "Si", "Si", "Si", "Si", "Si", "Si", "Si", "Si", "Si", "Si", "Si", "Si", "Si", "Si", "Si", "Si", "Si", "Si", "Si", "Si", "Si", "Si", "Si", "Si", "Si", "Si", "Si", "Si", "Si", "Si", "Si", "Si", "Si", "Si", "Si", "Si", "Si", "Si", "Si", "Si", "Si", "Si", "Si", "Si", "Si", "Si", "Si", "Si", "Si", "Si", "Pd", "Pd", "Pd", "Pd", "Pd", "Pd", "La", "Pd", "Pd", "Si", "Si", "Si", "Si", "Si", "Si", "Pd", "Pd", "Pd", "Si", "Pd", "Pd", "Pd", "Pd", "Pd", "Pd", "Pd", "Pd", "Pd", "La", "La", "La", "La", "Pd", "Pd", "Pd", "Pd", "Pd", "Pd", "Pd", "Pd", "Pd", "Pd", "Pd", "Pd", "Pd", "Pd", "Pd", "Pd"], "cartesian_positions_angstrom": [[-2.927, 5.489, -16.449], [-9.686, 0.834, -16.404], [-6.308, 3.153, -16.231], [-12.682, -1.76, -16.396], [-12.838, 1.736, -15.894], [-6.379, 0.245, -15.853], [-9.596, 3.84, -15.885], [-2.23, 1.68, -15.009], [-7.893, -1.229, -14.763], [-4.491, 0.944, -14.541], [-0.786, -0.218, -14.339], [-1.081, 4.044, -14.048], [-11.996, 0.509, -14.026], [-5.387, 5.154, -13.976], [-3.474, 3.649, -13.757], [-7.845, 1.038, -13.483], [-9.428, 2.902, -13.697], [-10.151, -1.164, -13.792], [-2.908, -0.555, -13.199], [-11.938, 3.21, -13.463], [-13.327, -1.415, -13.205], [-5.423, 2.498, -12.871], [-7.704, 4.151, -12.685], [-2.094, 2.249, -12.247], [-8.809, -0.493, -11.868], [-5.232, 0.189, -12.233], [-10.548, 1.136, -12.172], [-0.164, 4.488, -10.987], [-2.031, 0.311, -10.998], [-11.008, 3.301, -11.196], [-5.378, 3.74, -10.66], [-13.162, -2.327, -10.871], [-11.244, -0.663, -10.594], [-6.731, -0.784, -10.653], [-2.895, 3.377, -10.316], [-9.299, -2.104, -10.223], [-3.79, 5.553, -10.513], [-7.801, 2.066, -10.281], [-4.328, 1.502, -10.378], [0.018, 0.131, -8.498], [-7.623, -0.186, -8.329], [-11.507, -0.03, -8.313], [-9.692, 3.338, -8.166], [-5.732, 3.297, -8.263], [-1.937, 3.33, -8.187], [-3.819, 0.048, -8.322], [-5.775, 1.053, -7.477], [0.036, 4.536, -7.577], [-9.563, 1.046, -7.522], [-7.712, 4.338, -7.416], [-3.853, 4.49, -7.444], [-11.596, -2.214, -7.418], [-1.876, 1.097, -7.454], [-7.693, 4.442, -5.104], [-3.846, 4.442, -5.104], [-5.77, 1.11, -5.104], [0.0, 4.442, -5.104], [-1.923, 1.11, -5.104], [-9.616, 1.11, -5.104], [-11.539, -2.221, -5.104], [-5.77, -1.11, -4.318], [-1.923, 5.552, -4.318], [-3.846, 2.221, -4.318], [-11.539, 2.221, -4.318], [0.0, 2.221, -4.318], [-7.693, 2.221, -4.318], [-9.616, -1.11, -4.318], [-5.77, -1.11, -1.963], [-1.923, 5.552, -1.963], [-3.846, 2.221, -1.963], [-11.539, 2.221, -1.963], [0.0, 2.221, -1.963], [-7.693, 2.221, -1.963], [-9.616, -1.11, -1.963], [-3.846, 0.0, -1.178], [0.0, 6.662, -1.178], [-1.923, 3.331, -1.178], [-9.616, 3.331, -1.178], [-11.539, 0.0, -1.178], [-5.77, 3.331, -1.178], [-7.693, 0.0, -1.178], [-3.846, 0.0, 1.178], [0.0, 6.662, 1.178], [-1.923, 3.331, 1.178], [-9.616, 3.331, 1.178], [-11.539, 0.0, 1.178], [-5.77, 3.331, 1.178], [-7.693, 0.0, 1.178], [-1.923, 1.11, 1.963], [-11.539, -2.221, 1.963], [0.0, 4.442, 1.963], [-7.693, 4.442, 1.963], [-9.616, 1.11, 1.963], [-3.846, 4.442, 1.963], [-5.77, 1.11, 1.963], [-1.923, 1.11, 4.318], [-11.539, -2.221, 4.318], [0.0, 4.442, 4.318], [-7.693, 4.442, 4.318], [-9.616, 1.11, 4.318], [-3.846, 4.442, 4.318], [-5.77, 1.11, 4.318], [0.0, 2.221, 5.104], [-9.616, -1.11, 5.104], [-11.539, 2.221, 5.104], [-5.77, -1.11, 5.104], [-7.693, 2.221, 5.104], [-1.923, 5.552, 5.104], [-3.846, 2.221, 5.104], [-7.623, 2.184, 7.487], [-13.415, -1.078, 7.47], [-3.907, 2.148, 7.439], [-1.918, 5.532, 7.441], [-5.806, -1.237, 7.479], [-11.502, 2.33, 7.531], [-9.654, -1.081, 7.499], [-3.877, -0.087, 8.163], [-11.556, 0.133, 8.325], [-13.52, 3.354, 8.293], [-5.712, 3.261, 8.465], [-1.962, 3.287, 8.112], [-9.481, 3.368, 8.325], [-7.697, -0.104, 8.332], [-4.5, 0.429, 10.335], [-2.993, 4.766, 9.973], [-7.19, 1.596, 9.947], [-11.981, 1.178, 10.479], [-1.293, 0.311, 10.405], [-8.366, -2.642, 10.421], [-11.498, -2.099, 10.415], [-5.183, 3.256, 10.901], [-0.799, 2.931, 10.161], [-3.016, 2.232, 10.726], [-7.81, -0.386, 11.004], [-0.968, 4.91, 11.382], [-4.412, -1.256, 12.07], [-10.929, 0.487, 12.487], [-7.555, 2.711, 12.31], [-9.982, 2.622, 12.457], [-3.142, 0.845, 12.722], [-6.109, 0.906, 12.482], [-0.778, 1.312, 12.567], [-9.447, -1.257, 12.582], [-12.779, 2.837, 12.571], [-13.284, 0.083, 12.812], [-6.69, -1.749, 12.623], [-2.775, 3.763, 12.635], [-4.734, -0.679, 14.388], [-11.595, 1.367, 14.556], [-1.54, 2.172, 14.613], [-8.288, 3.567, 14.442], [-4.956, 2.757, 14.643], [-8.224, 0.329, 14.945], [-11.59, -2.004, 14.97], [-1.448, 5.509, 14.999], [-3.3, 0.886, 16.069], [-13.279, 0.123, 16.165], [-6.474, -1.918, 15.968], [-10.002, 2.577, 16.146], [-3.972, 5.182, 16.999], [-0.583, 1.048, 17.019], [-7.513, 2.521, 17.084], [-10.693, 0.137, 16.906], [-2.289, 3.112, 17.135], [-12.383, 2.332, 17.341], [-5.852, 0.449, 17.001], [-8.966, -1.877, 17.004], [-4.906, 2.836, 17.692], [-1.537, 5.448, 18.171], [-8.303, 0.21, 18.426], [-11.288, -1.912, 18.496]]}, "structure_relaxed_in_r2scan": {"lattice_angstrom": [[0.0, 6.662, 0.0], [-13.463, -3.331, 0.0], [6.361, 0.073, 35.511]], "species": ["La", "La", "La", "La", "Pd", "Pd", "Pd", "Pd", "Si", "Si", "Si", "Pd", "Si", "Pd", "Si", "Pd", "Si", "Pd", "Pd", "Pd", "Si", "Pd", "Pd", "Pd", "Si", "Si", "Pd", "La", "Si", "Si", "Si", "Pd", "Si", "Pd", "Si", "Pd", "Pd", "La", "Pd", "Si", "Si", "Si", "Si", "Si", "Si", "Si", "Si", "Si", "Si", "Si", "Si", "Si", "Si", "Si", "Si", "Si", "Si", "Si", "Si", "Si", "Si", "Si", "Si", "Si", "Si", "Si", "Si", "Si", "Si", "Si", "Si", "Si", "Si", "Si", "Si", "Si", "Si", "Si", "Si", "Si", "Si", "Si", "Si", "Si", "Si", "Si", "Si", "Si", "Si", "Si", "Si", "Si", "Si", "Si", "Si", "Si", "Si", "Si", "Si", "Si", "Si", "Si", "Si", "Si", "Si", "Si", "Si", "Si", "Si", "Si", "Si", "Si", "Si", "Si", "Si", "Si", "Si", "Si", "Si", "Si", "Si", "Si", "Si", "Pd", "Pd", "Pd", "Pd", "Pd", "Pd", "La", "Pd", "Pd", "Si", "Si", "Si", "Si", "Si", "Si", "Pd", "Pd", "Pd", "Si", "Pd", "Pd", "Pd", "Pd", "Pd", "Pd", "Pd", "Pd", "Pd", "La", "La", "La", "La", "Pd", "Pd", "Pd", "Pd", "Pd", "Pd", "Pd", "Pd", "Pd", "Pd", "Pd", "Pd", "Pd", "Pd", "Pd", "Pd"], "cartesian_positions_angstrom": [[-2.865, 5.553, -16.487], [-9.694, 0.808, -16.401], [-6.279, 3.18, -16.211], [-12.71, -1.753, -16.465], [-12.87, 1.781, -15.903], [-6.308, 0.167, -15.836], [-9.551, 3.942, -15.913], [-2.213, 1.692, -15.039], [-7.901, -1.204, -14.716], [-4.499, 0.99, -14.502], [-0.763, -0.187, -14.323], [-1.069, 4.062, -14.048], [-12.015, 0.534, -14.047], [-5.418, 5.174, -13.826], [-3.485, 3.672, -13.815], [-7.823, 1.027, -13.5], [-9.411, 2.869, -13.79], [-10.199, -1.133, -13.783], [-2.921, -0.51, -13.247], [-11.91, 3.228, -13.495], [-13.314, -1.389, -13.183], [-5.424, 2.548, -12.803], [-7.765, 4.105, -12.688], [-2.115, 2.292, -12.29], [-8.83, -0.487, -11.903], [-5.29, 0.266, -12.18], [-10.558, 1.175, -12.181], [-0.172, 4.505, -11.001], [-2.053, 0.329, -11.067], [-11.046, 3.319, -11.202], [-5.337, 3.728, -10.562], [-13.201, -2.33, -10.853], [-11.245, -0.64, -10.61], [-6.762, -0.843, -10.67], [-2.887, 3.431, -10.342], [-9.334, -2.125, -10.285], [-3.838, 5.59, -10.587], [-7.783, 2.023, -10.259], [-4.24, 1.51, -10.385], [0.004, 0.135, -8.473], [-7.615, -0.212, -8.325], [-11.504, -0.034, -8.307], [-9.687, 3.35, -8.177], [-5.745, 3.293, -8.202], [-1.942, 3.334, -8.186], [-3.822, 0.027, -8.355], [-5.757, 1.038, -7.473], [0.02, 4.528, -7.56], [-9.56, 1.04, -7.522], [-7.706, 4.332, -7.4], [-3.847, 4.491, -7.433], [-11.602, -2.22, -7.424], [-1.911, 1.094, -7.465], [-7.693, 4.442, -5.104], [-3.846, 4.442, -5.104], [-5.77, 1.11, -5.104], [0.0, 4.442, -5.104], [-1.923, 1.11, -5.104], [-9.616, 1.11, -5.104], [-11.539, -2.221, -5.104], [-5.77, -1.11, -4.318], [-1.923, 5.552, -4.318], [-3.846, 2.221, -4.318], [-11.539, 2.221, -4.318], [0.0, 2.221, -4.318], [-7.693, 2.221, -4.318], [-9.616, -1.11, -4.318], [-5.77, -1.11, -1.963], [-1.923, 5.552, -1.963], [-3.846, 2.221, -1.963], [-11.539, 2.221, -1.963], [0.0, 2.221, -1.963], [-7.693, 2.221, -1.963], [-9.616, -1.11, -1.963], [-3.846, 0.0, -1.178], [0.0, 6.662, -1.178], [-1.923, 3.331, -1.178], [-9.616, 3.331, -1.178], [-11.539, 0.0, -1.178], [-5.77, 3.331, -1.178], [-7.693, 0.0, -1.178], [-3.846, 0.0, 1.178], [0.0, 6.662, 1.178], [-1.923, 3.331, 1.178], [-9.616, 3.331, 1.178], [-11.539, 0.0, 1.178], [-5.77, 3.331, 1.178], [-7.693, 0.0, 1.178], [-1.923, 1.11, 1.963], [-11.539, -2.221, 1.963], [0.0, 4.442, 1.963], [-7.693, 4.442, 1.963], [-9.616, 1.11, 1.963], [-3.846, 4.442, 1.963], [-5.77, 1.11, 1.963], [-1.923, 1.11, 4.318], [-11.539, -2.221, 4.318], [0.0, 4.442, 4.318], [-7.693, 4.442, 4.318], [-9.616, 1.11, 4.318], [-3.846, 4.442, 4.318], [-5.77, 1.11, 4.318], [0.0, 2.221, 5.104], [-9.616, -1.11, 5.104], [-11.539, 2.221, 5.104], [-5.77, -1.11, 5.104], [-7.693, 2.221, 5.104], [-1.923, 5.552, 5.104], [-3.846, 2.221, 5.104], [-7.625, 2.19, 7.469], [-13.42, -1.094, 7.46], [-3.897, 2.139, 7.426], [-1.933, 5.532, 7.437], [-5.8, -1.239, 7.484], [-11.504, 2.298, 7.558], [-9.642, -1.081, 7.51], [-3.888, -0.095, 8.163], [-11.562, 0.1, 8.325], [-13.529, 3.35, 8.286], [-5.691, 3.249, 8.455], [-1.971, 3.275, 8.102], [-9.478, 3.354, 8.32], [-7.679, -0.092, 8.311], [-4.497, 0.4, 10.358], [-2.996, 4.744, 9.944], [-7.292, 1.654, 9.917], [-11.953, 1.122, 10.502], [-1.328, 0.305, 10.395], [-8.398, -2.568, 10.401], [-11.505, -2.166, 10.492], [-5.184, 3.247, 10.885], [-0.788, 2.907, 10.152], [-3.045, 2.208, 10.661], [-7.825, -0.318, 11.033], [-0.963, 4.908, 11.336], [-4.366, -1.259, 12.127], [-10.952, 0.438, 12.547], [-7.563, 2.756, 12.27], [-9.967, 2.565, 12.445], [-3.152, 0.876, 12.742], [-6.141, 0.927, 12.438], [-0.786, 1.315, 12.545], [-9.434, -1.278, 12.591], [-12.784, 2.817, 12.584], [-13.304, 0.082, 12.803], [-6.669, -1.724, 12.573], [-2.73, 3.719, 12.564], [-4.81, -0.552, 14.412], [-11.635, 1.372, 14.574], [-1.493, 2.154, 14.62], [-8.229, 3.562, 14.428], [-4.898, 2.799, 14.652], [-8.227, 0.347, 14.921], [-11.59, -2.004, 14.988], [-1.498, 5.508, 14.908], [-3.236, 0.873, 16.094], [-13.31, 0.166, 16.208], [-6.442, -1.928, 15.989], [-9.953, 2.538, 16.095], [-3.95, 5.174, 16.956], [-0.579, 1.088, 17.073], [-7.492, 2.521, 17.052], [-10.728, 0.157, 16.928], [-2.303, 3.113, 17.133], [-12.357, 2.392, 17.272], [-5.816, 0.474, 16.961], [-8.983, -1.851, 16.909], [-4.894, 2.849, 17.753], [-1.492, 5.448, 18.114], [-8.317, 0.199, 18.396], [-11.284, -1.906, 18.503]]}}, {"contact_face": "(0001)", "contact_strains_percent": [-4.8, -4.8], "area_angstrom2": 89.7, "formula": "La13Pd73Si111", "electron_barrier_eV": 0.64, "hole_barrier_eV": 0.48, "interface_energy_J_per_m2": -1.49, "rough_electron_barriers_at_the_semiconductors_upper_and_lower_faces_from_the_field_in_its_middle_eV": [0.79, 0.49], "depth_of_the_deepest_atom_whose_bonding_differs_from_the_bulks_angstrom": 3.9, "k_mesh": [4, 4, 1], "largest_force_eV_per_angstrom": 0.09, "relaxation_settled": true, "thickest_mixed_layer_angstrom": 5.5, "contact_atoms": 86, "contact_atoms_over_3.6_angstrom_from_the_semiconductors": 31, "structure_from_the_learned_potential": {"lattice_angstrom": [[-1.923, 9.993, 0.0], [-7.693, -6.662, 0.0], [0.741, 4.602, 39.955]], "species": ["La", "La", "La", "La", "Si", "Si", "Pd", "Pd", "Pd", "Pd", "Pd", "Pd", "Pd", "Si", "Pd", "Si", "Pd", "Si", "Si", "Pd", "Pd", "Pd", "Si", "Si", "Pd", "Pd", "Si", "Pd", "Pd", "Si", "Si", "Pd", "Pd", "Si", "La", "Si", "Pd", "Pd", "Si", "Si", "Si", "Si", "Si", "Si", "Si", "Si", "Si", "Si", "Si", "Si", "Si", "Si", "Si", "Si", "Si", "Si", "Si", "Si", "Si", "Si", "Si", "Si", "Si", "Si", "Si", "Si", "Si", "Si", "Si", "Si", "Si", "Si", "Si", "Si", "Si", "Si", "Si", "Si", "Si", "Si", "Si", "Si", "Si", "Si", "Si", "Si", "Si", "Si", "Si", "Si", "Si", "Si", "Si", "Si", "Si", "Si", "Si", "Si", "Si", "Si", "Si", "Si", "Si", "Si", "Si", "Si", "Si", "Si", "Si", "Si", "Si", "Si", "Si", "Si", "Si", "Si", "Si", "Si", "Si", "Si", "Si", "Si", "Si", "Si", "Si", "Si", "Pd", "Pd", "Si", "Pd", "Si", "Pd", "Pd", "Pd", "Pd", "Pd", "Pd", "Pd", "Pd", "Si", "Pd", "Pd", "Si", "Si", "Si", "Si", "Si", "Si", "Si", "Pd", "Pd", "Pd", "Pd", "Pd", "Pd", "Pd", "Pd", "La", "La", "La", "La", "Pd", "Pd", "Pd", "Pd", "Pd", "Pd", "Pd", "Pd", "Pd", "Pd", "Pd", "Pd", "Pd", "Pd", "Pd", "Pd", "Pd", "Pd", "Pd", "Pd", "La", "La", "La", "La", "Pd", "Pd", "Pd", "Pd", "Pd", "Pd", "Pd", "Pd", "Pd", "Pd", "Pd", "Pd"], "cartesian_positions_angstrom": [[-3.88, 7.667, -15.793], [-7.499, 4.374, -15.856], [-6.402, -1.293, -15.586], [-1.896, 2.51, -15.652], [-8.637, 1.255, -15.272], [-5.058, 2.104, -15.479], [-3.684, 0.077, -15.042], [-4.513, 4.426, -15.117], [-1.911, 5.566, -14.728], [-4.262, -3.25, -14.391], [-0.75, -0.014, -14.303], [-6.738, 1.582, -13.83], [-6.657, -4.349, -13.42], [-8.209, -2.516, -13.354], [-4.149, 2.296, -13.201], [-3.895, 5.642, -13.179], [-1.62, 7.699, -12.874], [-8.352, 3.279, -12.994], [-2.75, 0.379, -12.839], [-5.008, -0.839, -12.73], [-6.091, 4.285, -12.572], [-2.491, -1.969, -12.458], [-7.386, -0.381, -12.431], [-4.639, -3.27, -12.083], [-1.495, 2.301, -12.1], [-1.909, 5.217, -11.693], [-7.234, -5.303, -11.113], [-6.873, -2.621, -11.182], [-4.418, 5.742, -10.725], [-2.872, 7.522, -10.698], [-5.018, 3.314, -10.628], [-4.101, 0.998, -10.668], [-1.337, -0.097, -10.477], [-2.684, 3.386, -10.396], [-7.748, 2.072, -10.277], [-6.125, -0.428, -10.36], [-7.092, 5.304, -10.142], [-4.274, -1.92, -10.016], [-3.86, 6.624, -8.393], [-5.735, -3.271, -8.312], [-3.845, 0.07, -8.387], [-0.148, -0.03, -8.317], [-5.735, 3.346, -8.265], [-7.547, -0.09, -8.234], [-1.976, 3.336, -8.173], [-7.748, 4.425, -7.583], [-1.911, 7.716, -7.528], [-3.786, -2.176, -7.476], [-7.684, -2.271, -7.474], [-1.966, 1.109, -7.441], [-5.728, 1.118, -7.42], [-3.866, 4.476, -7.416], [-7.693, -2.221, -5.104], [-1.923, 7.773, -5.104], [-5.77, 1.11, -5.104], [-7.693, 4.442, -5.104], [-1.923, 1.11, -5.104], [-3.846, 4.442, -5.104], [-3.846, -2.221, -5.104], [-5.77, -1.11, -4.318], [-7.693, 2.221, -4.318], [-3.846, 2.221, -4.318], [-5.77, 5.552, -4.318], [-7.693, -4.442, -4.318], [-1.923, 5.552, -4.318], [-1.923, -1.11, -4.318], [-5.77, -1.11, -1.963], [-7.693, 2.221, -1.963], [-3.846, 2.221, -1.963], [-5.77, 5.552, -1.963], [-7.693, -4.442, -1.963], [-1.923, 5.552, -1.963], [-1.923, -1.11, -1.963], [-3.846, 0.0, -1.178], [-5.77, 3.331, -1.178], [-1.923, 3.331, -1.178], [-3.846, 6.662, -1.178], [-5.77, -3.331, -1.178], [-7.693, 0.0, -1.178], [-1.923, 9.993, -1.178], [-3.846, 0.0, 1.178], [-5.77, 3.331, 1.178], [-1.923, 3.331, 1.178], [-3.846, 6.662, 1.178], [-5.77, -3.331, 1.178], [-7.693, 0.0, 1.178], [-1.923, 9.993, 1.178], [-1.923, 1.11, 1.963], [-3.846, 4.442, 1.963], [-7.693, -2.221, 1.963], [-1.923, 7.773, 1.963], [-3.846, -2.221, 1.963], [-5.77, 1.11, 1.963], [-7.693, 4.442, 1.963], [-1.923, 1.11, 4.318], [-3.846, 4.442, 4.318], [-7.693, -2.221, 4.318], [-1.923, 7.773, 4.318], [-3.846, -2.221, 4.318], [-5.77, 1.11, 4.318], [-7.693, 4.442, 4.318], [-7.693, -4.442, 5.104], [-1.923, 5.552, 5.104], [-5.77, -1.11, 5.104], [-7.693, 2.221, 5.104], [-1.923, -1.11, 5.104], [-3.846, 2.221, 5.104], [-5.77, 5.552, 5.104], [-1.886, 5.559, 7.418], [-3.87, 2.187, 7.453], [-7.659, -4.416, 7.438], [-5.763, 5.588, 7.465], [-7.725, 2.158, 7.468], [-1.917, -1.083, 7.526], [-5.811, -1.155, 7.517], [-5.799, 3.34, 8.122], [-1.943, 3.324, 8.144], [-3.774, 6.661, 8.288], [-7.656, -6.594, 8.286], [-3.902, -0.023, 8.299], [-5.763, -3.38, 8.39], [-7.722, -0.05, 8.411], [-6.084, 3.768, 10.388], [-2.737, 6.879, 10.467], [-8.709, 3.79, 10.505], [-2.177, 3.4, 10.464], [-5.574, -4.077, 10.687], [-8.177, -0.409, 10.749], [-3.969, 0.032, 10.683], [-1.704, 0.807, 10.997], [-7.563, -2.762, 11.012], [-4.043, 5.01, 11.025], [-2.923, -2.128, 11.268], [-6.822, 1.802, 11.499], [-4.11, 2.324, 11.572], [-1.942, 8.691, 11.923], [-5.636, -1.396, 11.948], [-7.142, -5.331, 12.873], [-6.195, 4.434, 12.751], [-5.221, 0.734, 13.02], [-1.597, 3.243, 12.906], [-2.281, 6.089, 12.973], [-4.339, -3.198, 12.962], [-1.749, 0.782, 13.311], [-7.558, -0.314, 13.237], [-7.773, 2.648, 13.483], [-3.763, 8.049, 13.363], [-3.865, 4.207, 13.371], [-6.955, -2.926, 13.458], [-3.642, 1.753, 14.46], [-4.656, 6.397, 14.777], [-6.626, 1.12, 15.025], [-5.529, -3.973, 15.028], [-1.89, -0.539, 15.256], [-7.608, -1.624, 15.298], [-8.567, 3.397, 15.486], [-2.712, 4.398, 15.373], [-4.672, -1.157, 15.72], [-1.831, 7.26, 15.949], [-0.826, 2.232, 16.068], [-5.628, 3.77, 16.061], [-6.47, -5.163, 17.923], [-2.656, -1.883, 17.624], [-7.391, -0.185, 17.704], [-3.536, 3.133, 17.764], [-1.238, 4.382, 17.781], [-5.101, 1.052, 17.498], [-0.331, -0.646, 17.806], [-4.151, -4.013, 17.663], [-6.307, -2.574, 17.672], [-2.545, 0.726, 17.702], [-7.341, 2.424, 17.78], [-3.472, 5.759, 17.71], [-5.596, -3.918, 20.324], [-1.839, -0.642, 20.072], [-6.527, 1.128, 19.987], [-2.786, 4.445, 20.091], [-7.536, -1.84, 20.063], [-3.705, 1.651, 20.033], [-8.593, 3.295, 20.178], [-4.733, 6.63, 20.042], [-0.855, 2.16, 20.115], [-4.716, -1.127, 19.85], [-1.754, 7.154, 20.046], [-5.668, 3.895, 20.136], [-6.507, -5.394, 22.64], [-2.85, -1.86, 22.34], [-7.174, -0.314, 22.199], [-3.554, 3.198, 22.446], [-1.316, 4.545, 22.435], [-5.033, 1.09, 22.342], [-0.36, -0.881, 22.486], [-4.205, -4.064, 23.032], [-6.539, -2.786, 22.72], [-2.474, 0.726, 22.384], [-7.354, 2.277, 22.379], [-3.534, 5.852, 22.407]]}, "structure_relaxed_in_r2scan": {"lattice_angstrom": [[-1.923, 9.993, 0.0], [-7.693, -6.662, 0.0], [0.694, 4.609, 39.968]], "species": ["La", "La", "La", "La", "Si", "Si", "Pd", "Pd", "Pd", "Pd", "Pd", "Pd", "Pd", "Si", "Pd", "Si", "Pd", "Si", "Si", "Pd", "Pd", "Pd", "Si", "Si", "Pd", "Pd", "Si", "Pd", "Pd", "Si", "Si", "Pd", "Pd", "Si", "La", "Si", "Pd", "Pd", "Si", "Si", "Si", "Si", "Si", "Si", "Si", "Si", "Si", "Si", "Si", "Si", "Si", "Si", "Si", "Si", "Si", "Si", "Si", "Si", "Si", "Si", "Si", "Si", "Si", "Si", "Si", "Si", "Si", "Si", "Si", "Si", "Si", "Si", "Si", "Si", "Si", "Si", "Si", "Si", "Si", "Si", "Si", "Si", "Si", "Si", "Si", "Si", "Si", "Si", "Si", "Si", "Si", "Si", "Si", "Si", "Si", "Si", "Si", "Si", "Si", "Si", "Si", "Si", "Si", "Si", "Si", "Si", "Si", "Si", "Si", "Si", "Si", "Si", "Si", "Si", "Si", "Si", "Si", "Si", "Si", "Si", "Si", "Si", "Si", "Si", "Si", "Si", "Pd", "Pd", "Si", "Pd", "Si", "Pd", "Pd", "Pd", "Pd", "Pd", "Pd", "Pd", "Pd", "Si", "Pd", "Pd", "Si", "Si", "Si", "Si", "Si", "Si", "Si", "Pd", "Pd", "Pd", "Pd", "Pd", "Pd", "Pd", "Pd", "La", "La", "La", "La", "Pd", "Pd", "Pd", "Pd", "Pd", "Pd", "Pd", "Pd", "Pd", "Pd", "Pd", "Pd", "Pd", "Pd", "Pd", "Pd", "Pd", "Pd", "Pd", "Pd", "La", "La", "La", "La", "Pd", "Pd", "Pd", "Pd", "Pd", "Pd", "Pd", "Pd", "Pd", "Pd", "Pd", "Pd"], "cartesian_positions_angstrom": [[-3.86, 7.653, -15.843], [-7.463, 4.35, -15.876], [-6.341, -1.282, -15.598], [-1.846, 2.504, -15.689], [-8.614, 1.207, -15.308], [-5.017, 2.078, -15.484], [-3.627, 0.086, -14.993], [-4.469, 4.397, -15.131], [-1.883, 5.537, -14.745], [-4.234, -3.291, -14.393], [-0.775, 0.048, -14.193], [-6.744, 1.624, -13.844], [-6.655, -4.336, -13.42], [-8.142, -2.478, -13.348], [-4.141, 2.314, -13.189], [-3.856, 5.633, -13.209], [-1.606, 7.706, -12.94], [-8.341, 3.298, -12.955], [-2.776, 0.4, -12.746], [-4.974, -0.868, -12.729], [-6.08, 4.306, -12.582], [-2.451, -1.968, -12.497], [-7.334, -0.328, -12.422], [-4.582, -3.268, -12.088], [-1.495, 2.36, -12.083], [-1.846, 5.255, -11.709], [-7.245, -5.288, -11.114], [-6.816, -2.629, -11.199], [-4.381, 5.765, -10.729], [-2.816, 7.504, -10.751], [-5.072, 3.331, -10.589], [-4.109, 1.019, -10.652], [-1.341, -0.124, -10.522], [-2.733, 3.475, -10.405], [-7.748, 2.09, -10.26], [-6.146, -0.42, -10.36], [-7.086, 5.34, -10.149], [-4.284, -1.894, -9.977], [-3.891, 6.61, -8.386], [-5.736, -3.296, -8.282], [-3.86, 0.059, -8.372], [-0.172, -0.036, -8.328], [-5.744, 3.315, -8.23], [-7.579, -0.104, -8.224], [-1.986, 3.34, -8.198], [-7.76, 4.408, -7.57], [-1.94, 7.707, -7.531], [-3.793, -2.188, -7.472], [-7.691, -2.29, -7.474], [-1.983, 1.116, -7.448], [-5.737, 1.089, -7.408], [-3.876, 4.467, -7.41], [-7.693, -2.221, -5.104], [-1.923, 7.773, -5.104], [-5.77, 1.11, -5.104], [-7.693, 4.442, -5.104], [-1.923, 1.11, -5.104], [-3.846, 4.442, -5.104], [-3.846, -2.221, -5.104], [-5.77, -1.11, -4.318], [-7.693, 2.221, -4.318], [-3.846, 2.221, -4.318], [-5.77, 5.552, -4.318], [-7.693, -4.442, -4.318], [-1.923, 5.552, -4.318], [-1.923, -1.11, -4.318], [-5.77, -1.11, -1.963], [-7.693, 2.221, -1.963], [-3.846, 2.221, -1.963], [-5.77, 5.552, -1.963], [-7.693, -4.442, -1.963], [-1.923, 5.552, -1.963], [-1.923, -1.11, -1.963], [-3.846, 0.0, -1.178], [-5.77, 3.331, -1.178], [-1.923, 3.331, -1.178], [-3.846, 6.662, -1.178], [-5.77, -3.331, -1.178], [-7.693, 0.0, -1.178], [-1.923, 9.993, -1.178], [-3.846, 0.0, 1.178], [-5.77, 3.331, 1.178], [-1.923, 3.331, 1.178], [-3.846, 6.662, 1.178], [-5.77, -3.331, 1.178], [-7.693, 0.0, 1.178], [-1.923, 9.993, 1.178], [-1.923, 1.11, 1.963], [-3.846, 4.442, 1.963], [-7.693, -2.221, 1.963], [-1.923, 7.773, 1.963], [-3.846, -2.221, 1.963], [-5.77, 1.11, 1.963], [-7.693, 4.442, 1.963], [-1.923, 1.11, 4.318], [-3.846, 4.442, 4.318], [-7.693, -2.221, 4.318], [-1.923, 7.773, 4.318], [-3.846, -2.221, 4.318], [-5.77, 1.11, 4.318], [-7.693, 4.442, 4.318], [-7.693, -4.442, 5.104], [-1.923, 5.552, 5.104], [-5.77, -1.11, 5.104], [-7.693, 2.221, 5.104], [-1.923, -1.11, 5.104], [-3.846, 2.221, 5.104], [-5.77, 5.552, 5.104], [-1.886, 5.576, 7.418], [-3.859, 2.19, 7.451], [-7.655, -4.414, 7.439], [-5.768, 5.598, 7.459], [-7.717, 2.17, 7.473], [-1.91, -1.076, 7.514], [-5.81, -1.151, 7.523], [-5.779, 3.352, 8.115], [-1.936, 3.337, 8.128], [-3.788, 6.675, 8.255], [-7.654, -6.593, 8.288], [-3.893, -0.025, 8.282], [-5.763, -3.37, 8.377], [-7.713, -0.04, 8.402], [-6.124, 3.774, 10.378], [-2.744, 6.855, 10.435], [-8.659, 3.776, 10.498], [-2.172, 3.378, 10.45], [-5.583, -4.034, 10.71], [-8.175, -0.42, 10.746], [-3.932, 0.03, 10.668], [-1.675, 0.828, 10.991], [-7.585, -2.762, 11.0], [-4.037, 4.983, 11.004], [-2.924, -2.152, 11.228], [-6.831, 1.804, 11.481], [-4.098, 2.302, 11.572], [-1.971, 8.675, 11.89], [-5.617, -1.373, 11.937], [-7.163, -5.344, 12.854], [-6.178, 4.456, 12.762], [-5.235, 0.746, 13.012], [-1.609, 3.262, 12.943], [-2.268, 6.08, 12.969], [-4.341, -3.178, 12.948], [-1.793, 0.828, 13.301], [-7.553, -0.305, 13.228], [-7.793, 2.673, 13.443], [-3.766, 8.034, 13.346], [-3.86, 4.206, 13.36], [-6.933, -2.94, 13.428], [-3.669, 1.756, 14.505], [-4.663, 6.381, 14.738], [-6.633, 1.15, 15.009], [-5.526, -3.963, 15.023], [-1.872, -0.519, 15.222], [-7.564, -1.623, 15.281], [-8.542, 3.42, 15.479], [-2.689, 4.419, 15.352], [-4.653, -1.143, 15.712], [-1.812, 7.26, 15.961], [-0.821, 2.235, 16.081], [-5.614, 3.806, 16.064], [-6.43, -5.169, 17.957], [-2.607, -1.903, 17.61], [-7.339, -0.195, 17.694], [-3.488, 3.118, 17.744], [-1.237, 4.421, 17.774], [-5.114, 1.111, 17.471], [-0.34, -0.598, 17.775], [-4.158, -3.981, 17.708], [-6.329, -2.601, 17.645], [-2.579, 0.699, 17.701], [-7.372, 2.411, 17.775], [-3.498, 5.731, 17.702], [-5.574, -3.935, 20.387], [-1.818, -0.661, 20.047], [-6.511, 1.108, 19.948], [-2.802, 4.431, 20.052], [-7.502, -1.845, 20.022], [-3.691, 1.652, 20.013], [-8.616, 3.281, 20.163], [-4.696, 6.62, 20.026], [-0.836, 2.171, 20.093], [-4.693, -1.142, 19.833], [-1.747, 7.136, 20.055], [-5.679, 3.88, 20.147], [-6.483, -5.412, 22.635], [-2.781, -1.894, 22.318], [-7.167, -0.321, 22.164], [-3.512, 3.146, 22.406], [-1.336, 4.579, 22.347], [-5.041, 1.085, 22.307], [-0.344, -0.851, 22.479], [-4.243, -3.998, 23.068], [-6.609, -2.801, 22.742], [-2.497, 0.688, 22.338], [-7.339, 2.264, 22.328], [-3.599, 5.765, 22.42]]}}], "notes_on_the_results": {"notes": ["in all of its cells the two crystals have mixed, so the interface isn't abrupt: the barrier there is that of the mixed layer found, and not of the contact's own crystal and face, and the interface energy includes the heat of that reaction, as far as this thin cell and short search let it go", "the search could add or remove atoms at the chemical potentials given, as if from a reservoir, and the interface energy includes what that gained; had the two crystals been their only source, with pure elements left over, the same cells would give −1.02 J/m², or less if those elements reacted in turn"]}, "run_times": ["structure search with the learned potential PET-MAD, 9 runs (127 to 217 atoms): 604 to 1,487 s each on 16 vCPUs (AMD EPYC, Intel Xeon).", "r²SCAN relaxation in our DFT code, 4 runs (171 to 212 atoms): 129 to 476 s each on 16 vCPUs (AMD EPYC, Intel Xeon).", "r²SCAN single point in our DFT code (212 atoms): 577 s on 60 vCPUs (AMD EPYC).", "r²SCAN single point in our DFT code, 2 runs (171 to 180 atoms): 142 to 450 s each on 16 vCPUs (Intel Xeon).", "r²SCAN single point in our DFT code (197 atoms): 244 s on 60 vCPUs (AMD EPYC).", "structure search with the learned potential PET-MAD (166 atoms): 1,207 s on 16 vCPUs (AMD EPYC)."]}